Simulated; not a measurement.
{"formula": "MnRh5S", "space_group": "P4/mmm", "property": "relaxed structure and formation energy", "method": {"name": "r²SCAN", "program": "dft", "known_error": "On magnetic metals in our tests, it missed measured formation enthalpies by 0.08 eV per atom and volumes by 2% on average. Its competing phases and elements may have used any of our builds. Put on one zero, their energies agreed within 0.13 meV per atom in nine of ten, but about one magnetic run in fifty ended in another state."}, "notes": ["A learned potential took the relaxation's first steps, and DFT finished it. No distortion of lower symmetry was looked for, except any that an order of spins or orbitals brings, so the crystal may be unstable against one.", "The hull is built from a list of measured and predicted phases of these elements, in the same method. Most of those were relaxed by a learned potential and then loosely by DFT, which in a few left the potential's cell as it was.", "In our tests the cohesive energies of 22 transition metals missed by 0.4 eV per atom on average, and a compound carries its elements' errors in proportion.", "The states at the Fermi level are averaged over about 0.1 eV.", "A label such as Rh1 counts that element's sites, in the structure's order.", "Our list of phases has no other structure of this formula, so none was compared.", "r²SCAN can give a metal moments that are too large, or that the real one lacks, and can choose the wrong order."], "structure": {"cell": {"a": 3.854, "c": 6.579}, "sites": [["Mn", "1a", 0, 0, 0], ["Rh", "1c", 0.5, 0.5, 0], ["Rh", "4i", 0, 0.5, 0.2906], ["S", "1d", 0.5, 0.5, 0.5]], "relaxed_in": "r²SCAN", "before_relaxation": {"source": "a calculated one from the Alexandria database", "space_group": "P4/mmm", "cell": {"a": 3.878, "c": 6.617}, "sites": [["Mn", "1a", 0, 0, 0], ["Rh", "1c", 0.5, 0.5, 0], ["Rh", "4i", 0, 0.5, 0.2891], ["S", "1d", 0.5, 0.5, 0.5]]}}, "values": {"formation_energy_eV_per_atom": -0.241, "energy_above_hull_meV_per_atom": 79, "cohesive_energy_eV_per_atom": 5.01, "band_gap_eV": 0.0, "states_at_fermi_level_per_eV_per_atom": 0.77, "unenhanced_sommerfeld_coefficient_mJ_per_K2_per_mol_of_atoms": 1.82, "density_g_per_cm3": 10.22, "volume_Å3_per_atom": 13.96, "magnetic_order": "ferromagnetic", "kind_of_order_is_decided_in_this_method": true, "net_moment_μB_per_formula_unit": 3.56, "dimensions_of_bonding": 3, "is_polar": false, "nearest_neighbours_Å": {"Rh–S": 2.37, "Mn–Rh": 2.71, "Rh–Rh": 2.71}, "neighbours": {"Mn": "12 Rh (8 at 2.71 and 4 at 2.72 Å) [cuboctahedron]", "Rh1": "8 Rh at 2.71 Å and 4 Mn at 2.72 Å [cuboctahedron]", "Rh2": "2 S at 2.37 Å (109° apart), 2 Mn at 2.71 Å and 7 Rh (2 at 2.71, 4 at 2.72 and 1 at 2.76 Å)", "S": "8 Rh at 2.37 Å [SRh₈ cube]"}, "shortest_distances_of_other_pairs_Å": {"Mn–Mn": 3.85}, "lowest_mixture_of_other_formulas": [{"formula": "Rh", "share_of_atoms": 0.714}, {"formula": "MnS", "space_group": "F-43m", "share_of_atoms": 0.286, "formation_energy_eV_per_atom": -1.12, "structure_is_from": "the Materials Project"}], "energy_above_that_mixture_meV_per_atom": 79}, "notes_on_the_results": {"notes": ["The formation energy is relative to antiferromagnetic δ-Mn (lower in r²SCAN than its usual form), fcc Rh and orthorhombic S₈.", "The MnS in the mixture lies 45 meV per atom below its usual form, which is in space group Fm-3m (COD 9008675)."]}, "run_times": {"relaxation_and_ground_state": ["The learned potential PET-OMat, first guess at the structure, which DFT may not use (7 atoms): 9 s on 4 vCPUs (AMD EPYC).", "r²SCAN single point, 10 runs (spin-polarised): from 6 s (7 atoms, 100 k-points) to 29 s (14 atoms, 192 k-points, light settings) on 4 vCPUs (AMD EPYC), summing to 2.8 min.", "r²SCAN single point, 5 runs (spin-polarised): from 11 s (14 atoms, 192 k-points, light settings) to 44 s (28 atoms, 256 k-points) on 16 vCPUs (AMD EPYC), summing to 1.8 min.", "r²SCAN relaxation, 5 runs (spin-polarised): from 9 s (7 atoms, 384 k-points, 6 steps) to 15 s (14 atoms, 200 k-points, 5 steps) on 16 vCPUs (AMD EPYC), summing to 62 s.", "r²SCAN single point with band energies (7 atoms, 1,024 k-points, bands at 209 k-points, spin-polarised): 16 s on 16 vCPUs (AMD EPYC).", "Together these used 61 vCPU-minutes."]}}